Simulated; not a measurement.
{"series": "Guests making the same hops into vacancies of amorphous Ti₄₇N₃₃O₂₀, in which only the guest changes", "guest": "Nb", "host": "amorphous Ti₄₇N₃₃O₂₀", "what": "One Nb atom on a site of Ti, hopping into a vacancy of that site's element beside it. A real glass needn't diffuse by vacancies, which can close up, above all when it's warm.", "method": "Plane-wave PAW DFT in our DFT code, in neutral cells at the host's own lattice, with a Gaussian smearing of 0.1 eV and no vibrational terms. r²SCAN relaxed the atoms to about 0.025 eV/Å, and ran climbing-image elastic bands to 0.06, at the one k-point (¼, ¼, ¼) and without the program's default test that a top has only one unstable direction. Its energies are single points with a search for lower electronic states, on a shifted 2×2×2 mesh, with a smooth cutoff centred on 540 eV, and are extrapolated to no smearing. PBEsol and RPBE have the same structures, scaled to the host's volume in that functional, with no relaxation or search of their own, so a very low barrier can come out negative. They start from r²SCAN's state, or for a foreign guest from V to Ni afresh, with a moment on it.", "search": "The learned potential PET-MAD-S 1.6 tried 24 random vacancies, each with up to three of its nearest like atoms. 20 stayed open at both ends of a hop with a barrier, and each took its easiest such hop. r²SCAN ran 12 of them for the host's own atom, and these are among those that it confirmed. So they aren't a fair sample of all its sites, and probably favour that atom over a guest. A guest starts from that atom's band. The potential also relaxed three bowed paths for it, and r²SCAN ran the lowest that went another way, if that was about as low. Other neighbours' hops, and the vacancy's way back round the guest, weren't tried.", "definitions": "The substitution energy is that of exchanging a host atom for the guest, with both elements as reservoirs. It and the binding count from any lower state to which the host relaxed once its atom was put back (host_settled_by_eV). A vacancy's formation energy is against its own element too. The binding is positive where the guest makes the vacancy cheaper to form. The barrier is the path's top over its start. The activation over the host's own atom is the guest's barrier, less that atom's on the same hop and less the binding. An element's reference is its crystal, relaxed in each functional: body-centred cubic Nb; hexagonal close-packed Ti. A rate is (kT/h) exp(−barrier/kT), with that prefactor assumed, for a guest that is already at the start. It ignores the hop back, and so is no rate of diffusion. Neighbours lie within 0.45 Å of the sum of the two covalent radii. Charges and volumes are Bader's, and are null where the program warned of unstable basins at or beside the guest, and for Be, whose charges proved erratic. Moments are Hirshfeld's, and in a host that is otherwise no magnet a small one on the cell alone may be an artefact. atoms_near lists those within 3.6 Å of the guest, by their x, y and z from it in Å. band is at the one k-point, and gives each image's distance of the guest from its start in Å, and its energy in eV. Of the other bands, an unfinished one was usually stopped as too high, so its top is no saddle, and one to no well ends under 0.05 eV below its top. band's_warnings are the program's own codes. estimated_change_at_a_relaxed_volume_eV comes from the pressures and the bulk modulus, and isn't included in any value.", "lab_check": "This sort of host hasn't been checked. In metallic glasses, changes between guests in the main method's mean activation over the host's own atom missed those in measured activation energies of diffusion by 105% of their size.", "known_errors": "Sites differ, and one guest's barriers in one host scatter by a median 60% of their mean. A missed path leaves a barrier too high. Twice as many bowed paths from another seed moved 48 barriers by a mean of 0.000 eV (0.0% of their mean size). Going from the one k-point to the mesh moved 1309 barriers of voids and vacancies by a mean of 0.05 eV (5% of their mean size), and a 3×3×3 mesh then moved 16 voids' barriers by a mean of 0.02 eV (1% of their mean size). VASP's r²SCAN, on the same structures, differed from 23 barriers by a mean of 0.005 eV (0.5% of their mean size). The test of a top's order left 13 voids' barriers unchanged, 12 of them in metallic glasses. Three more, in trial cells of nitrides, gave no comparison, as the repeat found a lower start. No larger cell was tried.", "the_host": {"cells": "3 periodic cells with no surface, chosen from four or five for a low energy and no strong Bragg peak, though so small a cell can be partly ordered or demixed. Learned potentials quenched them from the melt (NEP89, under 1 GPa, at about 400 K/ps; PET-MAD-S 1.6 at about 700 K/ps), with springs to keep hot anions from pairing. The learned PET-MAD-S 1.6 annealed each briefly and kept whichever of 400 or more local disturbances, swaps of unlike atoms among them, lowered it, and r²SCAN relaxed it to about zero stress. Such a glass can still settle further, and a deposited film can be more porous, less pure or crystalline.", "atoms_in_a_cell": {"N": 40, "O": 24, "Ti": 56}, "in_r²SCAN_without_spin": {"density_g_cm3": 4.66, "one_cell's_rough_bulk_modulus_GPa": 180, "states_at_the_Fermi_level_per_eV_and_atom": 0.39, "mean_Bader_charges_e": {"N": -1.72, "O": -1.32, "Ti": 1.79}}}, "over_the_hops": {"on_Ti_sites": {"substitution_energy_eV": {"count": 4, "mean": {"r²SCAN": 1.24, "PBEsol": 1.14, "RPBE": 1.14}, "r²SCAN's_range": [1.14, 1.39], "r²SCAN's_standard_error": 0.06, "methods'_agreement_beyond_0.05_eV": {"on_each_member's_sign": {"agree": 4, "disagree": 0}, "on_each_pair's_order": {"agree": 5, "disagree": 0, "too_close_to_tell": 1}}}, "binding_to_the_vacancy_eV": {"count": 4, "mean": {"r²SCAN": 0.0, "PBEsol": -0.01, "RPBE": -0.05}, "r²SCAN's_range": [-0.13, 0.1], "r²SCAN's_standard_error": 0.05, "methods'_agreement_beyond_0.05_eV": {"on_each_member's_sign": {"agree": 2, "disagree": 0, "too_close_to_tell": 2}, "on_each_pair's_order": {"agree": 4, "disagree": 0, "too_close_to_tell": 2}}}, "barrier_eV": {"count": 4, "mean": {"r²SCAN": 1.2, "PBEsol": 1.26, "RPBE": 1.17}, "r²SCAN's_range": [0.61, 1.74], "r²SCAN's_standard_error": 0.23, "methods'_agreement_beyond_0.05_eV": {"on_each_member's_sign": {"agree": 4, "disagree": 0}, "on_each_pair's_order": {"agree": 6, "disagree": 0}}}, "activation_over_the_host's_own_atom_eV": {"count": 4, "mean": {"r²SCAN": 0.28, "PBEsol": 0.23, "RPBE": 0.28}, "r²SCAN's_range": [-0.14, 0.58], "r²SCAN's_standard_error": 0.15, "methods'_agreement_beyond_0.05_eV": {"on_each_member's_sign": {"agree": 3, "disagree": 0, "too_close_to_tell": 1}, "on_each_pair's_order": {"agree": 5, "disagree": 1}}}}}, "hops": [{"hop": 1, "cell": 1, "between_sites_of": "Ti", "barrier_eV": {"r²SCAN": 1.74, "PBEsol": 1.86, "RPBE": 1.6}, "end_over_start_eV": {"r²SCAN": 0.76, "PBEsol": 1.11, "RPBE": 0.9}, "substitution_energy_eV": {"r²SCAN": 1.39, "PBEsol": 1.29, "RPBE": 1.27}, "binding_to_the_vacancy_eV": {"r²SCAN": 0.01, "PBEsol": 0.0, "RPBE": -0.02}, "activation_over_the_host's_own_atom_eV": {"r²SCAN": 0.58, "PBEsol": 0.49, "RPBE": 0.48}, "barrier_of_the_host's_own_atom_eV": {"r²SCAN": 1.15, "PBEsol": 1.36, "RPBE": 1.15}, "vacancy's_formation_energy_with_no_guest_eV": {"r²SCAN": 2.46, "PBEsol": 2.42, "RPBE": 1.74}, "log10_of_the_hop's_rate_per_s": {"100 °C": {"r²SCAN": -10.6, "PBEsol": -12.2, "RPBE": -8.8, "spread": 3.4}, "400 °C": {"r²SCAN": 0.1, "PBEsol": -0.7, "RPBE": 1.1, "spread": 1.8}}, "in_r²SCAN": {"with_no_vacancy": {"distance_from_the_site_Å": 0.1, "neighbours": {"N": {"count": 3, "shortest_Å": 2.02, "mean_Å": 2.12}, "O": {"count": 2, "shortest_Å": 2.09, "mean_Å": 2.13}, "Ti": {"count": 9, "shortest_Å": 2.86, "mean_Å": 3.08}}, "charge_e": 1.72, "volume_Å³": 13.2, "moment_μB": 0.0, "cell's_moment_μB": 1.2}, "at_the_start": {"neighbours": {"N": {"count": 3, "shortest_Å": 2.04, "mean_Å": 2.11}, "O": {"count": 2, "shortest_Å": 2.07, "mean_Å": 2.08}, "Ti": {"count": 9, "shortest_Å": 2.76, "mean_Å": 3.12}}, "charge_e": 1.88, "volume_Å³": 12.7, "moment_μB": 0.0, "cell's_moment_μB": 0.3, "atoms_near": "N -1.76 0.26 0.98; O 0.14 2.00 -0.51; O 1.63 -1.11 0.67; N -0.50 -1.99 -0.52; N 0.89 -0.29 -1.97; Ti -0.51 1.39 -2.33; Ti 1.54 -2.14 -1.27; Ti 0.43 -2.58 1.39; Ti -2.33 -1.86 0.26; N 1.04 1.39 2.57; Ti -1.00 -1.53 -2.51; Ti -1.44 -0.96 2.68; Ti -3.03 0.57 -1.04; O 2.67 1.84 0.49; Ti -1.06 1.77 2.68; Ti 1.35 2.98 1.19"}, "at_the_top": {"neighbours": {"N": {"count": 1, "shortest_Å": 1.91, "mean_Å": 1.91}, "O": {"count": 3, "shortest_Å": 1.9, "mean_Å": 1.95}, "Ti": {"count": 6, "shortest_Å": 2.94, "mean_Å": 3.26}}, "charge_e": 2.38, "volume_Å³": 12.2, "moment_μB": 0.4, "cell's_moment_μB": 1.3, "moment's_size_in_each_method_μB": {"r²SCAN": 0.4, "PBEsol": 0.0, "RPBE": 0.2}, "atoms_near": "O -1.32 1.35 -0.24; N -0.37 -0.77 -1.71; O 0.17 -1.65 1.04; O 1.21 1.34 0.80; O 2.58 -0.18 -0.98; Ti -2.01 0.80 -2.00; Ti 0.13 -2.84 -0.89; N -0.29 0.85 2.96; N -1.85 -2.61 -0.24; O 2.79 -0.68 1.47; Ti 0.14 2.64 1.90; Ti 1.70 0.57 2.78; Ti 3.23 1.05 0.52; N -3.11 -0.33 1.51"}, "moving_most_across_the_top": "the guest", "at_the_end": {"neighbours": {"N": {"count": 1, "shortest_Å": 1.95, "mean_Å": 1.95}, "O": {"count": 4, "shortest_Å": 1.99, "mean_Å": 2.1}, "Ti": {"count": 8, "shortest_Å": 2.76, "mean_Å": 3.24}}, "charge_e": 2.0, "volume_Å³": 12.8, "moment_μB": 0.0, "cell's_moment_μB": 0.7}, "jump_Å": 3.05, "neighbours_left_behind": 9, "other_atoms_that_moved_over_1_Å": [], "band": [[0.0, 0.0], [0.3, 0.29], [1.0, 1.54], [1.5, 1.76], [2.0, 1.52], [2.3, 1.58], [2.8, 1.04], [3.0, 0.82]], "moved_with_spin": false, "rise_in_the_cell's_pressure_from_start_to_top_GPa": 0.79, "estimated_change_at_a_relaxed_volume_eV": {"barrier": -0.02}}}, {"hop": 2, "cell": 1, "between_sites_of": "Ti", "barrier_eV": {"r²SCAN": 1.16, "PBEsol": 1.05, "RPBE": 1.12}, "end_over_start_eV": {"r²SCAN": -1.06, "PBEsol": -1.0, "RPBE": -0.87}, "substitution_energy_eV": {"r²SCAN": 1.16, "PBEsol": 1.04, "RPBE": 1.05}, "binding_to_the_vacancy_eV": {"r²SCAN": 0.1, "PBEsol": 0.08, "RPBE": 0.08}, "activation_over_the_host's_own_atom_eV": {"r²SCAN": 0.36, "PBEsol": 0.17, "RPBE": 0.29}, "barrier_of_the_host's_own_atom_eV": {"r²SCAN": 0.71, "PBEsol": 0.8, "RPBE": 0.75}, "vacancy's_formation_energy_with_no_guest_eV": {"r²SCAN": 2.74, "PBEsol": 3.13, "RPBE": 2.19}, "log10_of_the_hop's_rate_per_s": {"100 °C": {"r²SCAN": -2.8, "PBEsol": -1.3, "RPBE": -2.3, "spread": 1.5}, "400 °C": {"r²SCAN": 4.4, "PBEsol": 5.3, "RPBE": 4.7, "spread": 0.9}}, "in_r²SCAN": {"with_no_vacancy": {"distance_from_the_site_Å": 0.0, "neighbours": {"N": {"count": 7, "shortest_Å": 2.18, "mean_Å": 2.31}, "Ti": {"count": 12, "shortest_Å": 2.61, "mean_Å": 3.05}}, "charge_e": 1.63, "volume_Å³": 11.8, "moment_μB": 0.0, "cell's_moment_μB": 1.3}, "at_the_start": {"neighbours": {"N": {"count": 6, "shortest_Å": 2.08, "mean_Å": 2.25}, "Ti": {"count": 11, "shortest_Å": 2.72, "mean_Å": 3.17}}, "charge_e": 1.82, "volume_Å³": 12.1, "moment_μB": 0.0, "cell's_moment_μB": 1.2, "atoms_near": "N -1.71 0.09 -1.17; N 1.85 0.07 -1.02; N -0.03 -2.02 -0.69; N -0.09 2.21 0.36; N -1.38 -0.08 1.81; N 1.87 0.17 1.85; Ti -1.40 1.97 -1.23; Ti 1.45 2.09 -1.13; Ti -2.10 -1.75 -0.67; Ti 0.26 -0.12 2.94; Ti 2.01 -2.04 -0.83; Ti -1.48 1.91 1.89; N 0.29 -2.16 2.38; Ti 3.28 0.12 0.30; Ti 1.50 2.52 1.82; O -0.16 2.43 -2.54; Ti -0.05 -3.49 0.75; Ti -1.75 -1.92 2.49; Ti 2.19 -2.11 1.93"}, "at_the_top": {"neighbours": {"N": {"count": 4, "shortest_Å": 2.05, "mean_Å": 2.1}, "O": {"count": 1, "shortest_Å": 2.13, "mean_Å": 2.13}, "Ti": {"count": 9, "shortest_Å": 2.65, "mean_Å": 3.22}}, "charge_e": 2.09, "volume_Å³": 11.9, "moment_μB": 0.0, "cell's_moment_μB": 0.8, "atoms_near": "N 1.94 -0.47 -0.45; N -1.95 -0.03 -0.63; N -0.16 -2.08 0.24; O 0.19 1.54 -1.46; N -0.26 1.89 1.06; Ti -1.57 2.00 -0.75; Ti -2.20 -1.82 0.25; Ti 1.38 2.55 -0.09; Ti 1.90 -2.37 0.09; N 1.78 -0.03 2.64; N -1.73 -0.30 2.65; N 0.19 -1.75 -2.70; Ti 3.10 -0.10 1.03; Ti -1.65 1.70 2.57; Ti -0.31 -3.18 -1.48; Ti 0.04 -0.26 3.58"}, "moving_most_across_the_top": "the guest", "at_the_end": {"neighbours": {"N": {"count": 4, "shortest_Å": 1.95, "mean_Å": 2.02}, "O": {"count": 1, "shortest_Å": 2.12, "mean_Å": 2.12}, "Ti": {"count": 7, "shortest_Å": 2.8, "mean_Å": 3.05}}, "charge_e": 2.19, "volume_Å³": 11.4, "moment_μB": 0.0, "cell's_moment_μB": 0.7}, "jump_Å": 2.02, "neighbours_left_behind": 10, "other_atoms_that_moved_over_1_Å": [], "band": [[0.0, 0.0], [0.1, 0.17], [0.1, 0.44], [0.4, 0.83], [0.9, 1.07], [1.4, 0.81], [1.9, -0.57], [1.9, -0.98], [2.0, -1.1]], "moved_with_spin": false, "rise_in_the_cell's_pressure_from_start_to_top_GPa": -0.44, "estimated_change_at_a_relaxed_volume_eV": {"barrier": 0.01}}}, {"hop": 3, "cell": 2, "between_sites_of": "Ti", "barrier_eV": {"r²SCAN": 0.61, "PBEsol": 0.66, "RPBE": 0.58}, "end_over_start_eV": {"r²SCAN": -0.12, "PBEsol": 0.05, "RPBE": -0.14}, "substitution_energy_eV": {"r²SCAN": 1.14, "PBEsol": 1.02, "RPBE": 1.01}, "binding_to_the_vacancy_eV": {"r²SCAN": -0.13, "PBEsol": -0.19, "RPBE": -0.3}, "activation_over_the_host's_own_atom_eV": {"r²SCAN": -0.14, "PBEsol": -0.08, "RPBE": 0.04}, "barrier_of_the_host's_own_atom_eV": {"r²SCAN": 0.88, "PBEsol": 0.92, "RPBE": 0.84}, "vacancy's_formation_energy_with_no_guest_eV": {"r²SCAN": 2.26, "PBEsol": 2.71, "RPBE": 1.71}, "log10_of_the_hop's_rate_per_s": {"100 °C": {"r²SCAN": 4.6, "PBEsol": 4.0, "RPBE": 5.1, "spread": 1.1}, "400 °C": {"r²SCAN": 8.5, "PBEsol": 8.2, "RPBE": 8.8, "spread": 0.6}}, "in_r²SCAN": {"with_no_vacancy": {"distance_from_the_site_Å": 0.1, "neighbours": {"N": {"count": 5, "shortest_Å": 2.08, "mean_Å": 2.21}, "O": {"count": 1, "shortest_Å": 2.1, "mean_Å": 2.1}, "Ti": {"count": 10, "shortest_Å": 2.73, "mean_Å": 3.01}}, "charge_e": 1.65, "volume_Å³": 12.4, "moment_μB": 0.0}, "at_the_start": {"neighbours": {"N": {"count": 5, "shortest_Å": 2.02, "mean_Å": 2.26}, "O": {"count": 1, "shortest_Å": 2.1, "mean_Å": 2.1}, "Ti": {"count": 9, "shortest_Å": 2.76, "mean_Å": 3.09}}, "charge_e": 1.86, "volume_Å³": 12.8, "moment_μB": 0.0, "atoms_near": "N 1.04 1.28 -1.17; N -0.17 -0.73 1.95; N 1.95 -0.75 0.18; O -0.89 -1.81 -0.57; N -2.17 0.56 0.41; Ti 2.07 -0.37 -1.79; N -1.59 0.11 -2.29; Ti -1.64 0.51 2.27; Ti 1.49 -1.82 1.71; Ti -2.76 -1.09 -0.43; Ti -0.20 1.49 -2.71; Ti -0.47 -1.50 -2.70; Ti 0.31 3.15 -0.51; Ti -2.62 1.61 -1.33; O 1.30 -2.40 -2.00; Ti -1.11 -2.86 1.76; O 0.89 -0.23 -3.46; N -1.24 2.87 -1.78"}, "at_the_top": {"neighbours": {"N": {"count": 4, "shortest_Å": 2.06, "mean_Å": 2.1}, "O": {"count": 1, "shortest_Å": 2.68, "mean_Å": 2.68}, "Ti": {"count": 9, "shortest_Å": 2.7, "mean_Å": 3.1}}, "charge_e": 1.64, "volume_Å³": 13.9, "moment_μB": 0.0, "atoms_near": "N 0.85 0.85 -1.67; N -0.39 -1.26 1.60; N 1.80 -1.12 -0.17; N -2.15 0.15 0.00; O -1.01 -2.27 -1.01; Ti -1.86 -0.02 1.95; Ti 0.13 2.70 -1.00; Ti 1.31 -2.28 1.27; Ti 1.87 -0.83 -2.13; N 1.57 1.31 2.22; Ti -0.23 2.45 1.97; Ti 0.78 -0.24 3.15; Ti -2.75 -1.49 -0.92; Ti -0.44 0.94 -3.13; N -1.85 -0.38 -2.75; Ti -2.78 1.17 -1.75; O -1.28 3.28 0.52"}, "moving_most_across_the_top": "the guest", "at_the_end": {"neighbours": {"N": {"count": 4, "shortest_Å": 2.05, "mean_Å": 2.06}, "Ti": {"count": 8, "shortest_Å": 2.77, "mean_Å": 2.99}}, "charge_e": 1.52, "volume_Å³": 14.5, "moment_μB": 0.0}, "jump_Å": 1.62, "neighbours_left_behind": 8, "other_atoms_that_moved_over_1_Å": [], "band": [[0.0, 0.0], [0.2, 0.21], [0.7, 0.62], [1.0, 0.39], [1.3, 0.14], [1.5, -0.03], [1.6, -0.12]], "moved_with_spin": false, "rise_in_the_cell's_pressure_from_start_to_top_GPa": -0.13, "estimated_change_at_a_relaxed_volume_eV": {"barrier": 0.0}}}, {"hop": 4, "cell": 3, "between_sites_of": "Ti", "barrier_eV": {"r²SCAN": 1.27, "PBEsol": 1.48, "RPBE": 1.37}, "end_over_start_eV": {"r²SCAN": 0.33, "PBEsol": 0.63, "RPBE": 0.62}, "substitution_energy_eV": {"r²SCAN": 1.29, "PBEsol": 1.22, "RPBE": 1.21}, "binding_to_the_vacancy_eV": {"r²SCAN": 0.02, "PBEsol": 0.04, "RPBE": 0.02}, "activation_over_the_host's_own_atom_eV": {"r²SCAN": 0.31, "PBEsol": 0.33, "RPBE": 0.31}, "barrier_of_the_host's_own_atom_eV": {"r²SCAN": 0.94, "PBEsol": 1.1, "RPBE": 1.04}, "vacancy's_formation_energy_with_no_guest_eV": {"r²SCAN": 1.98, "PBEsol": 2.32, "RPBE": 1.37}, "log10_of_the_hop's_rate_per_s": {"100 °C": {"r²SCAN": -4.2, "PBEsol": -7.1, "RPBE": -5.7, "spread": 2.9}, "400 °C": {"r²SCAN": 3.7, "PBEsol": 2.1, "RPBE": 2.9, "spread": 1.6}}, "in_r²SCAN": {"with_no_vacancy": {"distance_from_the_site_Å": 0.1, "neighbours": {"N": {"count": 6, "shortest_Å": 2.08, "mean_Å": 2.22}, "Ti": {"count": 11, "shortest_Å": 2.65, "mean_Å": 2.97}}, "charge_e": 1.57, "volume_Å³": 11.7, "moment_μB": 0.0, "cell's_moment_μB": 1.2}, "at_the_start": {"neighbours": {"N": {"count": 6, "shortest_Å": 2.02, "mean_Å": 2.21}, "Ti": {"count": 10, "shortest_Å": 2.66, "mean_Å": 2.98}}, "charge_e": 1.78, "volume_Å³": 11.5, "moment_μB": 0.0, "cell's_moment_μB": 0.0, "atoms_near": "N 1.58 -0.19 -1.24; N -0.07 -2.03 0.36; N 1.21 1.40 1.19; N -1.82 -0.18 -1.23; N -1.30 0.61 1.81; N 0.11 2.15 -1.12; Ti -0.66 2.45 0.80; Ti 1.94 -1.95 -0.37; Ti 2.00 1.82 -0.67; Ti -1.33 -1.52 2.02; Ti -2.89 0.44 0.53; Ti -1.57 1.54 -2.02; Ti 0.45 0.56 2.97; Ti -2.05 -2.17 -0.84; Ti 2.85 0.25 1.50; O -2.40 2.28 -0.19; Ti 1.34 -2.09 2.22; N -2.91 -1.69 0.94"}, "at_the_top": {"neighbours": {"N": {"count": 4, "shortest_Å": 1.98, "mean_Å": 2.07}, "O": {"count": 1, "shortest_Å": 2.67, "mean_Å": 2.67}, "Ti": {"count": 8, "shortest_Å": 2.71, "mean_Å": 3.02}}, "charge_e": 1.77, "volume_Å³": 13.5, "moment_μB": 0.0, "cell's_moment_μB": 1.0, "atoms_near": "N 1.98 -0.09 0.04; N -1.96 -0.12 -0.39; N -0.01 -1.89 0.93; N 0.28 2.15 -0.10; O -0.61 0.84 -2.46; Ti -1.59 1.96 -0.99; Ti -0.42 2.12 1.89; Ti -1.92 -2.14 0.17; Ti 2.01 -1.88 0.93; Ti 2.19 1.88 0.57; Ti -2.71 0.44 1.62; N 1.48 1.47 2.45; Ti -0.84 -1.37 2.80; O -2.27 2.19 0.91; O -1.02 -2.74 -1.52; N -1.13 0.70 3.12; O 1.57 -1.77 -2.44; Ti 3.03 -0.24 -1.62"}, "moving_most_across_the_top": "the guest", "at_the_end": {"neighbours": {"N": {"count": 3, "shortest_Å": 1.93, "mean_Å": 2.07}, "O": {"count": 3, "shortest_Å": 2.11, "mean_Å": 2.15}, "Ti": {"count": 8, "shortest_Å": 2.75, "mean_Å": 3.24}}, "charge_e": 2.38, "volume_Å³": 10.6, "moment_μB": 0.0, "cell's_moment_μB": 1.7}, "jump_Å": 2.3, "neighbours_left_behind": 9, "other_atoms_that_moved_over_1_Å": [], "band": [[0.0, 0.0], [0.1, 0.17], [0.4, 0.33], [0.7, 0.91], [1.1, 1.22], [1.6, 0.93], [1.8, 0.76], [2.1, 0.57], [2.3, 0.33]], "moved_with_spin": false, "rise_in_the_cell's_pressure_from_start_to_top_GPa": -0.14, "estimated_change_at_a_relaxed_volume_eV": {"barrier": 0.0}}}], "run_times": ["r²SCAN relaxations and elastic bands in our DFT code, for a hop into a vacancy, 4 runs (119 atoms): 23 to 35 s each on one H200.", "searches for lower electronic states, and single points in r²SCAN, PBEsol and RPBE, in our DFT code, 7 runs (119 to 120 atoms): 40 to 218 s each on one H200.", "a search for paths on the learned potential PET-MAD-S 1.6, 4 runs (119 atoms): 627 to 830 s each on 4 vCPUs (AMD EPYC).", "r²SCAN relaxations and elastic bands in our DFT code, for a hop into a vacancy, 4 runs (119 atoms): 27 to 35 s each on one H100.", "searches for lower electronic states, and single points in r²SCAN, PBEsol and RPBE, in our DFT code, 8 runs (119 to 120 atoms): 39 to 232 s each on one H100.", "r²SCAN relaxations in our DFT code, of a guest on the host's site, 4 runs (120 atoms): 132 to 506 s each on 8 vCPUs (AMD EPYC 9755, Intel Xeon).", "r²SCAN relaxation of an element's crystal in our DFT code, 2 runs (1 to 2 atoms): 15 to 16 s each on 8 vCPUs (AMD EPYC).", "PBEsol relaxation of an element's crystal in our DFT code, 2 runs (1 to 2 atoms): 12 to 41 s each on 8 vCPUs (AMD EPYC, Intel Xeon).", "RPBE relaxation of an element's crystal in our DFT code, 2 runs (1 to 2 atoms): 12 to 32 s each on 8 vCPUs (AMD EPYC, Intel Xeon)."]}